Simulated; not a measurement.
{"series": "Exchange of hydroxide, oxide or water for L, with a charge of −1, and a proton, to give Hf(IV) with 1 × L, at a net charge of 0", "what_changes": "the ligand L", "about": "These values are gathered from the members' own records, and the series may have further members that aren't given here. A pair of members is compared in the methods that have both. The methods disagree on it if two put it in opposite orders, each by more than any stated margin, and it's otherwise too close to tell if one is within that margin. Signs are counted likewise. A percentage is null where the mean size is within the margin. Agreement between methods doesn't show that they're right.", "quantities": [{"quantity": "log₁₀ K of exchange, with 12 outer waters", "methods_and_checks": ["Single points in def2-TZVPD and SMD water, with any CCSD(T) in a local approximation (DLPNO) and near its basis limit, on B3LYP-D4's structures and vibrations of the lowest forms that a learned potential proposed, at 25 °C. Any CCSD(T) has ωB97M-V's outer waters. All methods share their arrangements, which scatter by about 6 kJ/mol a solute, so small differences between members may be chance. We found too few measured constants of this sort to check it. As a rough guide, this is the check of our binding constants. Against 553 binding constants that were measured, or follow from measured constants, ωB97M-V's values with 12 outer waters were 2.5 powers of ten off on average (50% of their mean size), with a mean error of +1.8."], "members": [{"member": "bromide, as Br⁻", "note": "[Hf(OH)₄(H₂O)₂] + Br⁻ + H⁺ ⇌ [HfBr(OH)₃(H₂O)₂] + H₂O. Its record lists a doubt.", "ωB97M-V": 0.8, "PBE0-D3(BJ)": 0.1, "r²SCAN-D4": -1.3, "CCSD(T)": 1.8}, {"member": "carbonate, as HCO₃⁻", "note": "[Hf(OH)₄(H₂O)₂] + HCO₃⁻ + H⁺ ⇌ [Hf(CO₃)(OH)₂(H₂O)₃] + H₂O.", "ωB97M-V": 10.6, "PBE0-D3(BJ)": 9.2, "r²SCAN-D4": 9.1, "CCSD(T)": 12.0}, {"member": "chloride, as Cl⁻", "note": "[Hf(OH)₄(H₂O)₂] + Cl⁻ + H⁺ ⇌ [HfCl(OH)₃(H₂O)₂] + H₂O.", "ωB97M-V": 3.2, "PBE0-D3(BJ)": 2.8, "r²SCAN-D4": 1.6, "CCSD(T)": 4.5}, {"member": "hypophosphite, as H₂PO₂⁻", "note": "[Hf(OH)₄(H₂O)₂] + H₂PO₂⁻ + H⁺ ⇌ [Hf(H₂PO₂)(OH)₃(H₂O)₂] + H₂O.", "ωB97M-V": 7.9, "PBE0-D3(BJ)": 7.0, "r²SCAN-D4": 5.8, "CCSD(T)": 8.5}, {"member": "methanesulfonate, as CH₃O₃S⁻", "note": "[Hf(OH)₄(H₂O)₂] + CH₃O₃S⁻ + H⁺ ⇌ [Hf(CH₃O₃S)(OH)₃(H₂O)₂] + H₂O.", "ωB97M-V": 5.8, "PBE0-D3(BJ)": 5.1, "r²SCAN-D4": 3.4, "CCSD(T)": 6.0}, {"member": "nitrate, as NO₃⁻", "note": "[Hf(OH)₄(H₂O)₂] + NO₃⁻ + H⁺ ⇌ [Hf(NO₃)(OH)₃(H₂O)₃].", "ωB97M-V": 4.6, "PBE0-D3(BJ)": 1.8, "r²SCAN-D4": 3.3, "CCSD(T)": 4.6}, {"member": "pyrophosphate, as H₃P₂O₇⁻", "note": "[Hf(OH)₄(H₂O)₂] + H₃P₂O₇⁻ + H⁺ ⇌ [Hf(H₂P₂O₇)(OH)₂(H₂O)₄]. Its record lists a doubt.", "ωB97M-V": 13.2, "PBE0-D3(BJ)": 10.3, "r²SCAN-D4": 9.7}, {"member": "sulfamate, as H₂NSO₃⁻", "note": "[Hf(OH)₄(H₂O)₂] + H₂NSO₃⁻ + H⁺ ⇌ [Hf(H₂NSO₃)(OH)₃(H₂O)₂] + H₂O.", "ωB97M-V": 4.3, "PBE0-D3(BJ)": 3.9, "r²SCAN-D4": 2.2, "CCSD(T)": 4.6}, {"member": "sulfate, as HSO₄⁻", "note": "[Hf(OH)₄(H₂O)₂] + HSO₄⁻ + H⁺ ⇌ [Hf(SO₄)(OH)₂(H₂O)₃] + H₂O.", "ωB97M-V": 11.2, "PBE0-D3(BJ)": 10.5, "r²SCAN-D4": 8.6, "CCSD(T)": 11.4}, {"member": "sulfite, as HSO₃⁻", "note": "[Hf(OH)₄(H₂O)₂] + HSO₃⁻ + H⁺ ⇌ [Hf(SO₃)(OH)₂(H₂O)₃] + H₂O.", "ωB97M-V": 9.4, "PBE0-D3(BJ)": 7.2, "r²SCAN-D4": 7.0, "CCSD(T)": 10.4}, {"member": "thiocyanate, as NCS⁻", "note": "[Hf(OH)₄(H₂O)₂] + NCS⁻ + H⁺ ⇌ [Hf(NCS)(OH)₃(H₂O)₂] + H₂O.", "ωB97M-V": 6.3, "PBE0-D3(BJ)": 6.7, "r²SCAN-D4": 5.7, "CCSD(T)": 6.3}, {"member": "trifluoroacetate, as C₂F₃O₂⁻", "note": "[Hf(OH)₄(H₂O)₂] + C₂F₃O₂⁻ + H⁺ ⇌ [Hf(C₂F₃O₂)(OH)₃(H₂O)₃].", "ωB97M-V": 7.1, "PBE0-D3(BJ)": 4.5, "r²SCAN-D4": 5.8}], "agreement": {"margin": 0.5, "all methods": {"on_each_member's_sign": {"agree": 11, "disagree": 1}, "on_each_pair's_order": {"agree": 53, "disagree": 5, "too_close_to_tell": 8}}, "PBE0-D3(BJ) against ωB97M-V": {"on_each_member's_sign": {"agree": 11, "disagree": 0, "too_close_to_tell": 1}, "on_each_pair's_order": {"agree": 57, "disagree": 3, "too_close_to_tell": 6}, "mean_difference": -1.27, "mean_absolute_difference_as_percent_of_the_mean_size": 19.1, "mean_absolute_difference_in_changes_between_members_as_percent_of_their_mean_size": 29.3}, "r²SCAN-D4 against ωB97M-V": {"on_each_member's_sign": {"agree": 11, "disagree": 1}, "on_each_pair's_order": {"agree": 59, "disagree": 0, "too_close_to_tell": 7}, "mean_difference": -1.96, "mean_absolute_difference_as_percent_of_the_mean_size": 27.8, "mean_absolute_difference_in_changes_between_members_as_percent_of_their_mean_size": 20.2}, "CCSD(T) against ωB97M-V": {"on_each_member's_sign": {"agree": 10, "disagree": 0}, "on_each_pair's_order": {"agree": 40, "disagree": 1, "too_close_to_tell": 4}, "mean_difference": 0.6, "mean_absolute_difference_as_percent_of_the_mean_size": 9.4, "mean_absolute_difference_in_changes_between_members_as_percent_of_their_mean_size": 15.7}}}, {"quantity": "log₁₀ K of exchange, with no outer waters", "methods_and_checks": ["Single points in def2-TZVPD and SMD water, with any CCSD(T) in a local approximation (DLPNO) and near its basis limit, on B3LYP-D4's structures and vibrations of the lowest forms that a learned potential proposed, at 25 °C. Each species' form was chosen by ωB97M-V, allowing for outer waters, and so needn't be its lowest without them, or in another method. We found too few measured constants of this sort to check it. As a rough guide, this is the check of our binding constants. Against 553 binding constants that were measured, or follow from measured constants, ωB97M-V's values with no outer waters were 9.3 powers of ten off on average (185% of their mean size), with a mean error of +9.3."], "members": [{"member": "bromide, as Br⁻", "note": "[Hf(OH)₄(H₂O)₂] + Br⁻ + H⁺ ⇌ [HfBr(OH)₃(H₂O)₂] + H₂O. Its record lists a doubt.", "ωB97M-V": 5.5, "PBE0-D3(BJ)": 8.8, "r²SCAN-D4": 7.2, "LC-ωPBE-D3(BJ)": 9.1, "CCSD(T)": 8.2}, {"member": "carbonate, as HCO₃⁻", "note": "[Hf(OH)₄(H₂O)₂] + HCO₃⁻ + H⁺ ⇌ [Hf(CO₃)(OH)₂(H₂O)₃] + H₂O.", "ωB97M-V": 9.5, "PBE0-D3(BJ)": 11.3, "r²SCAN-D4": 11.0, "LC-ωPBE-D3(BJ)": 11.6, "CCSD(T)": 12.5}, {"member": "chloride, as Cl⁻", "note": "[Hf(OH)₄(H₂O)₂] + Cl⁻ + H⁺ ⇌ [HfCl(OH)₃(H₂O)₂] + H₂O.", "ωB97M-V": 9.2, "PBE0-D3(BJ)": 12.5, "r²SCAN-D4": 11.1, "LC-ωPBE-D3(BJ)": 12.7, "CCSD(T)": 12.2}, {"member": "hypophosphite, as H₂PO₂⁻", "note": "[Hf(OH)₄(H₂O)₂] + H₂PO₂⁻ + H⁺ ⇌ [Hf(H₂PO₂)(OH)₃(H₂O)₂] + H₂O.", "ωB97M-V": 11.4, "PBE0-D3(BJ)": 14.3, "r²SCAN-D4": 12.7, "LC-ωPBE-D3(BJ)": 14.6, "CCSD(T)": 13.7}, {"member": "methanesulfonate, as CH₃O₃S⁻", "note": "[Hf(OH)₄(H₂O)₂] + CH₃O₃S⁻ + H⁺ ⇌ [Hf(CH₃O₃S)(OH)₃(H₂O)₂] + H₂O.", "ωB97M-V": 5.3, "PBE0-D3(BJ)": 8.2, "r²SCAN-D4": 6.8, "LC-ωPBE-D3(BJ)": 8.1, "CCSD(T)": 7.1}, {"member": "nitrate, as NO₃⁻", "note": "[Hf(OH)₄(H₂O)₂] + NO₃⁻ + H⁺ ⇌ [Hf(NO₃)(OH)₃(H₂O)₃].", "ωB97M-V": 0.4, "PBE0-D3(BJ)": 1.8, "r²SCAN-D4": 2.6, "LC-ωPBE-D3(BJ)": 1.4, "CCSD(T)": 2.0}, {"member": "pyrophosphate, as H₃P₂O₇⁻", "note": "[Hf(OH)₄(H₂O)₂] + H₃P₂O₇⁻ + H⁺ ⇌ [Hf(H₂P₂O₇)(OH)₂(H₂O)₄]. Its record lists a doubt.", "ωB97M-V": 15.7, "PBE0-D3(BJ)": 18.5, "r²SCAN-D4": 18.0, "LC-ωPBE-D3(BJ)": 18.5}, {"member": "sulfamate, as H₂NSO₃⁻", "note": "[Hf(OH)₄(H₂O)₂] + H₂NSO₃⁻ + H⁺ ⇌ [Hf(H₂NSO₃)(OH)₃(H₂O)₂] + H₂O.", "ωB97M-V": 4.7, "PBE0-D3(BJ)": 8.1, "r²SCAN-D4": 6.6, "LC-ωPBE-D3(BJ)": 7.8, "CCSD(T)": 6.6}, {"member": "sulfate, as HSO₄⁻", "note": "[Hf(OH)₄(H₂O)₂] + HSO₄⁻ + H⁺ ⇌ [Hf(SO₄)(OH)₂(H₂O)₃] + H₂O.", "ωB97M-V": 9.2, "PBE0-D3(BJ)": 12.3, "r²SCAN-D4": 10.7, "LC-ωPBE-D3(BJ)": 12.5, "CCSD(T)": 11.1}, {"member": "sulfite, as HSO₃⁻", "note": "[Hf(OH)₄(H₂O)₂] + HSO₃⁻ + H⁺ ⇌ [Hf(SO₃)(OH)₂(H₂O)₃] + H₂O.", "ωB97M-V": 8.7, "PBE0-D3(BJ)": 10.1, "r²SCAN-D4": 9.1, "LC-ωPBE-D3(BJ)": 11.5, "CCSD(T)": 11.4}, {"member": "thiocyanate, as NCS⁻", "note": "[Hf(OH)₄(H₂O)₂] + NCS⁻ + H⁺ ⇌ [Hf(NCS)(OH)₃(H₂O)₂] + H₂O.", "ωB97M-V": 8.0, "PBE0-D3(BJ)": 11.9, "r²SCAN-D4": 10.6, "LC-ωPBE-D3(BJ)": 11.3, "CCSD(T)": 9.6}, {"member": "trifluoroacetate, as C₂F₃O₂⁻", "note": "[Hf(OH)₄(H₂O)₂] + C₂F₃O₂⁻ + H⁺ ⇌ [Hf(C₂F₃O₂)(OH)₃(H₂O)₂] + H₂O.", "ωB97M-V": 6.3, "PBE0-D3(BJ)": 9.0, "r²SCAN-D4": 7.7, "LC-ωPBE-D3(BJ)": 8.9, "CCSD(T)": 8.2}], "agreement": {"margin": 0.5, "all methods": {"on_each_member's_sign": {"agree": 11, "disagree": 0, "too_close_to_tell": 1}, "on_each_pair's_order": {"agree": 53, "disagree": 3, "too_close_to_tell": 10}}, "PBE0-D3(BJ) against ωB97M-V": {"on_each_member's_sign": {"agree": 11, "disagree": 0, "too_close_to_tell": 1}, "on_each_pair's_order": {"agree": 55, "disagree": 2, "too_close_to_tell": 9}, "mean_difference": 2.74, "mean_absolute_difference_as_percent_of_the_mean_size": 35.0, "mean_absolute_difference_in_changes_between_members_as_percent_of_their_mean_size": 21.0}, "r²SCAN-D4 against ωB97M-V": {"on_each_member's_sign": {"agree": 11, "disagree": 0, "too_close_to_tell": 1}, "on_each_pair's_order": {"agree": 54, "disagree": 1, "too_close_to_tell": 11}, "mean_difference": 1.68, "mean_absolute_difference_as_percent_of_the_mean_size": 21.5, "mean_absolute_difference_in_changes_between_members_as_percent_of_their_mean_size": 14.8}, "LC-ωPBE-D3(BJ) against ωB97M-V": {"on_each_member's_sign": {"agree": 11, "disagree": 0, "too_close_to_tell": 1}, "on_each_pair's_order": {"agree": 55, "disagree": 0, "too_close_to_tell": 11}, "mean_difference": 2.84, "mean_absolute_difference_as_percent_of_the_mean_size": 36.3, "mean_absolute_difference_in_changes_between_members_as_percent_of_their_mean_size": 17.5}, "CCSD(T) against ωB97M-V": {"on_each_member's_sign": {"agree": 10, "disagree": 0, "too_close_to_tell": 1}, "on_each_pair's_order": {"agree": 47, "disagree": 0, "too_close_to_tell": 8}, "mean_difference": 2.22, "mean_absolute_difference_as_percent_of_the_mean_size": 31.2, "mean_absolute_difference_in_changes_between_members_as_percent_of_their_mean_size": 18.1}}}, {"quantity": "the product's shortest bond from the centre to that ligand, in Å", "methods_and_checks": ["B3LYP-D4 in C-PCM water, with no outer waters. Each species' form was chosen by ωB97M-V, allowing for outer waters, and so needn't be its lowest without them, or in another method."], "members": [{"member": "bromide, as Br⁻", "note": "In [HfBr(OH)₃(H₂O)₂].", "B3LYP-D4": 2.75}, {"member": "carbonate, as HCO₃⁻", "note": "In [Hf(CO₃)(OH)₂(H₂O)₃].", "B3LYP-D4": 2.168}, {"member": "chloride, as Cl⁻", "note": "In [HfCl(OH)₃(H₂O)₂].", "B3LYP-D4": 2.552}, {"member": "hypophosphite, as H₂PO₂⁻", "note": "In [Hf(H₂PO₂)(OH)₃(H₂O)₂].", "B3LYP-D4": 2.138}, {"member": "methanesulfonate, as CH₃O₃S⁻", "note": "In [Hf(CH₃O₃S)(OH)₃(H₂O)₂].", "B3LYP-D4": 2.208}, {"member": "nitrate, as NO₃⁻", "note": "In [Hf(NO₃)(OH)₃(H₂O)₃].", "B3LYP-D4": 2.359}, {"member": "pyrophosphate, as H₃P₂O₇⁻", "note": "In [Hf(H₂P₂O₇)(OH)₂(H₂O)₄].", "B3LYP-D4": 2.163}, {"member": "sulfamate, as H₂NSO₃⁻", "note": "In [Hf(H₂NSO₃)(OH)₃(H₂O)₂].", "B3LYP-D4": 2.229}, {"member": "sulfate, as HSO₄⁻", "note": "In [Hf(SO₄)(OH)₂(H₂O)₃].", "B3LYP-D4": 2.12}, {"member": "sulfite, as HSO₃⁻", "note": "In [Hf(SO₃)(OH)₂(H₂O)₃].", "B3LYP-D4": 2.192}, {"member": "thiocyanate, as NCS⁻", "note": "In [Hf(NCS)(OH)₃(H₂O)₂].", "B3LYP-D4": 2.219}, {"member": "trifluoroacetate, as C₂F₃O₂⁻", "note": "In [Hf(C₂F₃O₂)(OH)₃(H₂O)₂].", "B3LYP-D4": 2.232}]}]}